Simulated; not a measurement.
{"formula": "ZrMnAl", "space_group": "Amm2", "property": "magnetic ground state among collinear orders", "method": {"name": "r²SCAN", "program": "dft", "known_error": "On metals of V to Ni other than oxides and halides in our tests, it told rightly whether a magnet has a net moment or is an antiferromagnet in 82 of 96, made strong magnets' net moments 14% too large on average, and gave moments to 13 of 22 that have no magnetic order. Its competing phases and elements may have used any of our builds. Put on one zero, their energies agreed within 0.13 meV per atom in nine of ten, but about one magnetic run in fifty ended in another state."}, "notes": ["The moments are spins alone, and a site's is that within a sphere whose radius is about 0.4 of its atom's shortest bond.", "A label such as Zr1 counts that element's sites, in the structure's order.", "The polarisation is averaged over about 0.1 eV.", "Moments that are too large can reverse the polarisation's sign, as they do in iron.", "In our tests r²SCAN made most magnetic metals' net moments too large, a few by over half. A weak moment can be several times too large, and even a large one may not be real.", "r²SCAN's large moments on Mn made several metals' volumes over 5% too large in our tests."], "caution": "Some of these results are doubtful; see the notes after them.", "values": {"magnetic_order": "ferrimagnetic", "kind_of_order_is_decided_in_this_method": false, "net_moment_μB_per_formula_unit": 1.15, "magnetisation_T": 0.26, "site_moments_μB": {"Zr1": -0.39, "Zr2": -0.4, "Mn1": -3.34, "Mn2": 3.46, "Mn3": 3.34}, "spin_polarisation_at_fermi_level_percent": 1, "list_of_orders": [{"order": "parallel spins on Mn1, Mn2 and Mn3 with Zr1 and Zr2 opposed", "energy_meV_per_magnetic_atom": 0}, {"order": "the ground state's order (spins opposed in none of the Mn3–Mn3 pairs at 2.58 Å, all of the Mn1–Mn3 pairs at 2.59 Å, all at 2.70 Å and none of the Mn2–Mn3 pairs at 4.56 Å)", "energy_meV_per_magnetic_atom": 14.4}, {"order": "spins opposed in all of the Mn3–Mn3 pairs at 2.58 Å, half of the Mn1–Mn3 pairs at 2.59 Å, half at 2.70 Å and half of the Mn2–Mn3 pairs at 4.56 Å", "energy_meV_per_magnetic_atom": 14.7}]}, "structure": {"cell": {"a": 8.558, "b": 5.341, "c": 9.063}, "sites": [["Zr", "4c", 0.1825, 0, 0], ["Zr", "4c", 0.3153, 0, 0.3308], ["Mn", "2a", 0, 0, 0.4956], ["Mn", "2b", 0.5, 0, 0.8309], ["Mn", "4d", 0, 0.2424, 0.2547], ["Al", "4c", 0.244, 0, 0.6664], ["Al", "4e", 0.5, 0.2429, 0.0756]], "relaxed_in": "r²SCAN", "starting_structure": "a calculated one from the Materials Project"}, "ground_state": {"method": "r²SCAN", "program": "dft", "energy_above_hull_meV_per_atom": 31}, "notes_on_the_results": {"notes": ["By their coarse meshes of k-points, the list's energies can be several meV off.", "The crystal lies 31 meV per atom above another structure of this formula, one from our own calculations in space group Cmcm.", "The magnetic order is undecided, since the lowest states are too close to rank with confidence. One of them has opposed spins and no net moment, and the values are for another. Spins are opposed in all of the Mn1–Mn3 pairs at 2.54 Å and in none of the Mn3–Mn3 pairs at 2.59 Å.", "This is the lowest state found from 18 collinear starts. The list's distances and energies, per Mn, are from rougher runs with fewer k-points, on the structure relaxed from parallel spins. With the two compared states relaxed and with the full k-points, this state lies 10.7 meV per Mn below the state whose large Mn spins are parallel. The list leaves out further states, from +15.3 up.", "This order ends lower than in the list, after a relaxation that strains the crystal by up to 1.0% and shifts atoms by up to 0.09 Å."]}}